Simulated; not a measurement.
{"material": "amorphous Lu₁O₁.₀₉N₀.₂₇ on 4H-SiC", "family": "amorphous insulators on GaN and silicon carbide", "design": {"channel": "4H-SiC", "host": "Lu", "guest": null, "share": 0.2, "nitrogen": 0.2}, "what": "one periodic stack of amorphous Lu₁O₁.₀₉N₀.₂₇ and 4H-SiC(0001), with two interfaces", "formula": "Lu41C120H24N13O54Si120", "method": "Quenched from the melt with the learned potential PET-MAD, and partly relaxed in r²SCAN with the channel's inner planes held. The barriers use this stack's line-up, HSE06 edges for the channel, and dielectric-dependent PBE0 edges for the vibrating glass. The channel is two mirrored halves, whose backs are capped with hydrogen and face each other across a gap.", "check_against_measurements": {"summary": "Barriers for holes were compared with 18 photoemission values from three groups, mostly of simple oxides on GaN. A change of insulator within one group's values was 0.63 eV off, against 1.03 eV for predicting no change, but among the metal oxides alone it was hardly better than predicting no change. Barriers for electrons failed the same check (1.6 eV off, no better than no change), and oxynitrides, the interface's own dipole and the other properties are unchecked.", "properties": {"barrier for holes": {"bar": "missed, with an error in a change of 0.63 eV, where 0.5 was allowed and predicting no change gives 1.03", "least_change_taken_as_resolved": "0.65 eV"}}, "failed": {"barrier for electrons": "an error in a change of 1.63 eV, against a bar of 0.50 and 1.60 for predicting no change"}}, "known_limit": "Against 12 measured cases on GaN and SiC, ten of this method's conduction edges were within about 0.8 eV, as often high as low. MgO's was about 3 eV too low, and that of an oxide of Al and Ti 1.5 eV too high. So a change in the barrier for electrons between insulators was no better than predicting none.", "caveats": ["By our own rule, a cell is partly crystallised if its cations' strongest Bragg peak is over half a perfect crystal's. Glassy ones have 0.15 to 0.4 of it, and some lie between.", "The hybrid's gaps of these glasses can miss those of real films by about 2 eV either way. Silica's is 9.9 eV against a measured 8.9 (Afanas'ev and Stesmans, 2000), and MgO's barriers on GaN are 2.3 eV for holes and 0.1 for electrons, against a measured 1.2 and 2.8 (Supardan and colleagues, 2019)."], "quench_ps": 14.1, "partly_crystallised": false, "strongest_bragg_peak_of_the_cations": 0.407, "barriers_ev": {"electrons": -0.066, "holes": 0.704}, "r2scan_gap_at_one_k_point_ev": 1.116, "largest_force_left_ev_angstrom": 0.243, "structure_from_learned_potential": {"lattice_angstrom": [[9.228, 5.328, 0.0], [-9.228, 5.328, 0.0], [0.0, 0.0, 45.596]], "sites_fractional": [["Si", 0.0001, 0.5024, 0.601], ["Si", 0.1674, 0.8359, 0.6032], ["Si", 0.9969, 0.0005, 0.6021], ["Si", 0.1701, 0.3397, 0.5995], ["Si", 0.3335, 0.6706, 0.6025], ["Si", 0.3368, 0.1697, 0.5999], ["Si", 0.501, 0.5027, 0.5992], ["Si", 0.6633, 0.8412, 0.6049], ["Si", 0.5004, 0.0076, 0.6012], ["Si", 0.6694, 0.3368, 0.5996], ["Si", 0.8306, 0.6688, 0.6024], ["Si", 0.8345, 0.1709, 0.6005], ["C", 0.1672, 0.6694, 0.5882], ["C", 0.3315, 0.0012, 0.5874], ["C", 0.1663, 0.1681, 0.588], ["C", 0.3355, 0.5058, 0.5868], ["C", 0.4987, 0.8377, 0.5885], ["C", 0.5019, 0.3361, 0.5863], ["C", 0.6667, 0.6735, 0.5884], ["C", 0.8319, 0.0016, 0.5883], ["C", 0.6682, 0.17, 0.5866], ["C", 0.8347, 0.5043, 0.5872], ["C", 0.9999, 0.8354, 0.5886], ["C", 0.0015, 0.337, 0.587], ["Si", 0.1669, 0.6674, 0.5463], ["Si", 0.3325, 0.9995, 0.5459], ["Si", 0.1661, 0.1663, 0.546], ["Si", 0.3338, 0.5016, 0.5455], ["Si", 0.4999, 0.8338, 0.5466], ["Si", 0.5004, 0.3337, 0.5452], ["Si", 0.667, 0.6688, 0.5464], ["Si", 0.8325, 0.9995, 0.5464], ["Si", 0.6669, 0.1669, 0.5455], ["Si", 0.8338, 0.5011, 0.5458], ["Si", 1.0, 0.8336, 0.5465], ["Si", 0.0001, 0.334, 0.5456], ["C", 0.1667, 0.5, 0.5321], ["C", 0.3333, 0.8333, 0.5321], ["C", 0.1667, 1.0, 0.5321], ["C", 0.3333, 0.3333, 0.5321], ["C", 0.5, 0.6667, 0.5321], ["C", 0.5, 0.1667, 0.5321], ["C", 0.6667, 0.5, 0.5321], ["C", 0.8333, 0.8333, 0.5321], ["C", 0.6667, 1.0, 0.5321], ["C", 0.8333, 0.3333, 0.5321], ["C", 0.0, 0.6667, 0.5321], ["C", 0.0, 0.1667, 0.5321], ["Si", 0.1667, 0.5, 0.4906], ["Si", 0.3333, 0.8333, 0.4906], ["Si", 0.1667, 1.0, 0.4906], ["Si", 0.3333, 0.3333, 0.4906], ["Si", 0.5, 0.6667, 0.4906], ["Si", 0.5, 0.1667, 0.4906], ["Si", 0.6667, 0.5, 0.4906], ["Si", 0.8333, 0.8333, 0.4906], ["Si", 0.6667, 1.0, 0.4906], ["Si", 0.8333, 0.3333, 0.4906], ["Si", 0.0, 0.6667, 0.4906], ["Si", 0.0, 0.1667, 0.4906], ["C", 0.1667, 0.6667, 0.4767], ["C", 0.3333, 0.0, 0.4767], ["C", 0.1667, 0.1667, 0.4767], ["C", 0.3333, 0.5, 0.4767], ["C", 0.5, 0.8333, 0.4767], ["C", 0.5, 0.3333, 0.4767], ["C", 0.6667, 0.6667, 0.4767], ["C", 0.8333, 0.0, 0.4767], ["C", 0.6667, 0.1667, 0.4767], ["C", 0.8333, 0.5, 0.4767], ["C", 0.0, 0.8333, 0.4767], ["C", 0.0, 0.3333, 0.4767], ["Si", 0.1667, 0.6667, 0.4353], ["Si", 0.3333, 0.0, 0.4353], ["Si", 0.1667, 0.1667, 0.4353], ["Si", 0.3333, 0.5, 0.4353], ["Si", 0.5, 0.8333, 0.4353], ["Si", 0.5, 0.3333, 0.4353], ["Si", 0.6667, 0.6667, 0.4353], ["Si", 0.8333, 0.0, 0.4353], ["Si", 0.6667, 0.1667, 0.4353], ["Si", 0.8333, 0.5, 0.4353], ["Si", 0.0, 0.8333, 0.4353], ["Si", 0.0, 0.3333, 0.4353], ["C", 1.0, 0.5, 0.4217], ["C", 0.1667, 0.8333, 0.4217], ["C", 0.0, 0.0, 0.4217], ["C", 0.1667, 0.3333, 0.4217], ["C", 0.3333, 0.6667, 0.4217], ["C", 0.3333, 0.1667, 0.4217], ["C", 0.5, 0.5, 0.4217], ["C", 0.6667, 0.8333, 0.4217], ["C", 0.5, 1.0, 0.4217], ["C", 0.6667, 0.3333, 0.4217], ["C", 0.8333, 0.6667, 0.4217], ["C", 0.8333, 0.1667, 0.4217], ["Si", 1.0, 0.5, 0.3801], ["Si", 0.1667, 0.8333, 0.3801], ["Si", 0.0, 0.0, 0.3801], ["Si", 0.1667, 0.3333, 0.3801], ["Si", 0.3333, 0.6667, 0.3801], ["Si", 0.3333, 0.1667, 0.3801], ["Si", 0.5, 0.5, 0.3801], ["Si", 0.6667, 0.8333, 0.3801], ["Si", 0.5, 1.0, 0.3801], ["Si", 0.6667, 0.3333, 0.3801], ["Si", 0.8333, 0.6667, 0.3801], ["Si", 0.8333, 0.1667, 0.3801], ["C", 0.1667, 0.6667, 0.3663], ["C", 0.3333, 0.0, 0.3663], ["C", 0.1667, 0.1667, 0.3663], ["C", 0.3333, 0.5, 0.3663], ["C", 0.5, 0.8333, 0.3663], ["C", 0.5, 0.3333, 0.3663], ["C", 0.6667, 0.6667, 0.3663], ["C", 0.8333, 0.0, 0.3663], ["C", 0.6667, 0.1667, 0.3663], ["C", 0.8333, 0.5, 0.3663], ["C", 0.0, 0.8333, 0.3663], ["C", 0.0, 0.3333, 0.3663], ["H", 0.1667, 0.6667, 0.3428], ["H", 0.3333, 0.0, 0.3428], ["H", 0.1667, 0.1667, 0.3428], ["H", 0.3333, 0.5, 0.3428], ["H", 0.5, 0.8333, 0.3428], ["H", 0.5, 0.3333, 0.3428], ["H", 0.6667, 0.6667, 0.3428], ["H", 0.8333, 0.0, 0.3428], ["H", 0.6667, 0.1667, 0.3428], ["H", 0.8333, 0.5, 0.3428], ["H", 0.0, 0.8333, 0.3428], ["H", 0.0, 0.3333, 0.3428], ["Si", 0.0082, 0.508, 0.9992], ["Si", 0.1661, 0.835, 0.9996], ["Si", 0.9956, 0.9961, 0.9993], ["Si", 0.1659, 0.3315, 0.0077], ["Si", 0.338, 0.6657, 0.0022], ["Si", 0.3355, 0.1645, 0.9981], ["Si", 0.4994, 0.4904, 0.9989], ["Si", 0.6651, 0.8337, 0.9999], ["Si", 0.4932, 0.9953, 0.0019], ["Si", 0.6678, 0.3295, 0.9994], ["Si", 0.8299, 0.6643, 0.9981], ["Si", 0.8289, 0.1629, 0.9974], ["C", 0.1713, 0.6698, 0.0139], ["C", 0.3289, 0.9995, 0.0145], ["C", 0.1661, 0.1638, 0.0126], ["C", 0.3351, 0.4964, 0.0144], ["C", 0.5007, 0.832, 0.0152], ["C", 0.501, 0.3292, 0.0135], ["C", 0.6629, 0.6634, 0.0126], ["C", 0.8324, 0.9998, 0.0132], ["C", 0.6657, 0.1636, 0.0137], ["C", 0.8359, 0.4996, 0.0124], ["C", 0.9974, 0.8312, 0.0133], ["C", 0.9984, 0.3337, 0.0124], ["Si", 0.1672, 0.6679, 0.0553], ["Si", 0.3325, 0.0002, 0.0554], ["Si", 0.1668, 0.1653, 0.0556], ["Si", 0.3345, 0.4999, 0.0563], ["Si", 0.5005, 0.8335, 0.0559], ["Si", 0.5007, 0.3325, 0.0549], ["Si", 0.6663, 0.6661, 0.0546], ["Si", 0.8325, 0.9996, 0.0548], ["Si", 0.6666, 0.1661, 0.055], ["Si", 0.8338, 0.5004, 0.0545], ["Si", 0.9991, 0.8326, 0.0548], ["Si", 0.9986, 0.3333, 0.0555], ["C", 0.1667, 0.5, 0.0689], ["C", 0.3333, 0.8333, 0.0689], ["C", 0.1667, 1.0, 0.0689], ["C", 0.3333, 0.3333, 0.0689], ["C", 0.5, 0.6667, 0.0689], ["C", 0.5, 0.1667, 0.0689], ["C", 0.6667, 0.5, 0.0689], ["C", 0.8333, 0.8333, 0.0689], ["C", 0.6667, 1.0, 0.0689], ["C", 0.8333, 0.3333, 0.0689], ["C", 0.0, 0.6667, 0.0689], ["C", 0.0, 0.1667, 0.0689], ["Si", 0.1667, 0.5, 0.1104], ["Si", 0.3333, 0.8333, 0.1104], ["Si", 0.1667, 1.0, 0.1104], ["Si", 0.3333, 0.3333, 0.1104], ["Si", 0.5, 0.6667, 0.1104], ["Si", 0.5, 0.1667, 0.1104], ["Si", 0.6667, 0.5, 0.1104], ["Si", 0.8333, 0.8333, 0.1104], ["Si", 0.6667, 1.0, 0.1104], ["Si", 0.8333, 0.3333, 0.1104], ["Si", 0.0, 0.6667, 0.1104], ["Si", 0.0, 0.1667, 0.1104], ["C", 0.1667, 0.6667, 0.1243], ["C", 0.3333, 0.0, 0.1243], ["C", 0.1667, 0.1667, 0.1243], ["C", 0.3333, 0.5, 0.1243], ["C", 0.5, 0.8333, 0.1243], ["C", 0.5, 0.3333, 0.1243], ["C", 0.6667, 0.6667, 0.1243], ["C", 0.8333, 0.0, 0.1243], ["C", 0.6667, 0.1667, 0.1243], ["C", 0.8333, 0.5, 0.1243], ["C", 0.0, 0.8333, 0.1243], ["C", 0.0, 0.3333, 0.1243], ["Si", 0.1667, 0.6667, 0.1657], ["Si", 0.3333, 0.0, 0.1657], ["Si", 0.1667, 0.1667, 0.1657], ["Si", 0.3333, 0.5, 0.1657], ["Si", 0.5, 0.8333, 0.1657], ["Si", 0.5, 0.3333, 0.1657], ["Si", 0.6667, 0.6667, 0.1657], ["Si", 0.8333, 0.0, 0.1657], ["Si", 0.6667, 0.1667, 0.1657], ["Si", 0.8333, 0.5, 0.1657], ["Si", 0.0, 0.8333, 0.1657], ["Si", 0.0, 0.3333, 0.1657], ["C", 1.0, 0.5, 0.1794], ["C", 0.1667, 0.8333, 0.1794], ["C", 0.0, 0.0, 0.1794], ["C", 0.1667, 0.3333, 0.1794], ["C", 0.3333, 0.6667, 0.1794], ["C", 0.3333, 0.1667, 0.1794], ["C", 0.5, 0.5, 0.1794], ["C", 0.6667, 0.8333, 0.1794], ["C", 0.5, 1.0, 0.1794], ["C", 0.6667, 0.3333, 0.1794], ["C", 0.8333, 0.6667, 0.1794], ["C", 0.8333, 0.1667, 0.1794], ["Si", 1.0, 0.5, 0.2209], ["Si", 0.1667, 0.8333, 0.2209], ["Si", 0.0, 0.0, 0.2209], ["Si", 0.1667, 0.3333, 0.2209], ["Si", 0.3333, 0.6667, 0.2209], ["Si", 0.3333, 0.1667, 0.2209], ["Si", 0.5, 0.5, 0.2209], ["Si", 0.6667, 0.8333, 0.2209], ["Si", 0.5, 1.0, 0.2209], ["Si", 0.6667, 0.3333, 0.2209], ["Si", 0.8333, 0.6667, 0.2209], ["Si", 0.8333, 0.1667, 0.2209], ["C", 0.1667, 0.6667, 0.2347], ["C", 0.3333, 0.0, 0.2347], ["C", 0.1667, 0.1667, 0.2347], ["C", 0.3333, 0.5, 0.2347], ["C", 0.5, 0.8333, 0.2347], ["C", 0.5, 0.3333, 0.2347], ["C", 0.6667, 0.6667, 0.2347], ["C", 0.8333, 0.0, 0.2347], ["C", 0.6667, 0.1667, 0.2347], ["C", 0.8333, 0.5, 0.2347], ["C", 0.0, 0.8333, 0.2347], ["C", 0.0, 0.3333, 0.2347], ["H", 0.1667, 0.6667, 0.2582], ["H", 0.3333, 0.0, 0.2582], ["H", 0.1667, 0.1667, 0.2582], ["H", 0.3333, 0.5, 0.2582], ["H", 0.5, 0.8333, 0.2582], ["H", 0.5, 0.3333, 0.2582], ["H", 0.6667, 0.6667, 0.2582], ["H", 0.8333, 0.0, 0.2582], ["H", 0.6667, 0.1667, 0.2582], ["H", 0.8333, 0.5, 0.2582], ["H", 0.0, 0.8333, 0.2582], ["H", 0.0, 0.3333, 0.2582], ["N", 0.4003, 0.6991, 0.9058], ["Lu", 0.1508, 0.4756, 0.6694], ["N", 0.6263, 0.8019, 0.847], ["Lu", 0.2498, 0.9748, 0.8902], ["O", 0.6517, 0.3425, 0.6951], ["N", 0.7489, 0.4481, 0.8333], ["O", 0.7659, 0.0011, 0.9013], ["Lu", 0.3135, 0.7322, 0.7692], ["N", 0.6529, 0.8535, 0.6432], ["Lu", 0.971, 0.1174, 0.9267], ["N", 0.6972, 0.2727, 0.758], ["O", 0.9216, 0.5761, 0.7756], ["N", 0.9965, 0.274, 0.7525], ["O", 0.4637, 0.1453, 0.8171], ["Lu", 0.8322, 0.0245, 0.6673], ["N", 0.4424, 0.3455, 0.7625], ["O", 0.4992, 0.0293, 0.6363], ["O", 0.7729, 0.7102, 0.7676], ["Lu", 0.5803, 0.591, 0.8573], ["Lu", 0.3078, 0.1466, 0.7865], ["O", 0.3499, 0.6536, 0.9668], ["O", 0.0923, 0.7388, 0.9056], ["N", 0.2593, 0.9068, 0.7777], ["Lu", 0.5113, 0.3441, 0.6638], ["O", 0.4418, 0.6333, 0.7649], ["O", 0.9866, 0.1465, 0.8527], ["Lu", 0.9884, 0.5146, 0.8149], ["O", 0.1836, 0.3519, 0.6355], ["Lu", 0.5137, 0.6528, 0.9391], ["Lu", 0.8665, 0.3651, 0.9363], ["O", 0.9973, 0.4985, 0.6376], ["O", 0.3414, 0.5908, 0.6954], ["O", 0.1621, 0.6684, 0.7369], ["O", 0.4803, 0.0539, 0.9094], ["O", 0.9901, 0.7839, 0.7044], ["O", 0.0067, 0.3158, 0.9096], ["Lu", 0.2719, 0.9006, 0.825], ["Lu", 0.9888, 0.8072, 0.7889], ["Lu", 0.4251, 0.4931, 0.7268], ["O", 0.8634, 0.9884, 0.7151], ["O", 0.3387, 0.1657, 0.9628], ["Lu", 0.2115, 0.2223, 0.8594], ["O", 0.3382, 0.8444, 0.8623], ["Lu", 0.8725, 0.917, 0.8651], ["O", 0.4713, 0.9767, 0.9671], ["O", 0.9949, 0.996, 0.9636], ["O", 0.0971, 0.0141, 0.7561], ["O", 0.0412, 0.4999, 0.8613], ["Lu", 0.9861, 0.8228, 0.9348], ["Lu", 0.964, 0.1411, 0.8002], ["O", 0.3318, 0.6632, 0.6391], ["Lu", 0.9893, 0.6774, 0.6644], ["Lu", 0.7945, 0.3047, 0.6682], ["O", 0.3471, 0.1806, 0.6361], ["Lu", 0.5127, 0.2272, 0.7287], ["O", 0.0342, 0.2386, 0.6843], ["O", 0.3866, 0.0009, 0.7093], ["N", 0.7146, 0.0082, 0.7821], ["O", 0.8981, 0.9108, 0.8145], ["Lu", 0.8065, 0.7729, 0.723], ["O", 0.9692, 0.4822, 0.6926], ["O", 0.8389, 0.1808, 0.6364], ["Lu", 0.888, 0.2678, 0.8674], ["O", 0.8267, 0.6625, 0.6382], ["Lu", 0.7658, 0.1121, 0.7399], ["O", 0.6543, 0.839, 0.9634], ["Lu", 0.2696, 0.614, 0.864], ["N", 0.0606, 0.0033, 0.9016], ["N", 0.7473, 0.3684, 0.8976], ["O", 0.3401, 0.4632, 0.8516], ["Lu", 0.2241, 0.6984, 0.9364], ["O", 0.6171, 0.6187, 0.7015], ["Lu", 0.0876, 0.173, 0.7263], ["O", 0.2377, 0.609, 0.8095], ["O", 0.4875, 0.4743, 0.9631], ["O", 0.2017, 0.2419, 0.8095], ["O", 0.9001, 0.2857, 0.8166], ["O", 0.1649, 0.8287, 0.6393], ["Lu", 0.6286, 0.0071, 0.9382], ["O", 0.0435, 0.7351, 0.8291], ["Lu", 0.3482, 0.4703, 0.8003], ["Lu", 0.6782, 0.4716, 0.7856], ["O", 0.0345, 0.5252, 0.9632], ["O", 0.2106, 0.0284, 0.8476], ["O", 0.5677, 0.5601, 0.8117], ["O", 0.8247, 0.6664, 0.9627], ["O", 0.6854, 0.0855, 0.6911], ["Lu", 0.1851, 0.8815, 0.7305], ["O", 0.16, 0.8298, 0.9634], ["O", 0.6715, 0.3245, 0.9634], ["O", 0.6717, 0.3387, 0.6356], ["O", 0.6631, 0.1207, 0.8524], ["N", 0.3281, 0.2806, 0.6985], ["Lu", 0.5133, 0.6532, 0.6635], ["O", 0.9942, 0.0065, 0.6389], ["N", 0.8267, 0.1639, 0.96], ["O", 0.7814, 0.6965, 0.8846], ["Lu", 0.1786, 0.1831, 0.6598], ["Lu", 0.9574, 0.4604, 0.7402], ["Lu", 0.4741, 0.932, 0.6743], ["O", 0.3994, 0.2468, 0.8875], ["Lu", 0.5852, 0.2649, 0.8608], ["O", 0.4995, 0.4949, 0.6355], ["Lu", 0.5579, 0.9165, 0.8749], ["Lu", 0.6722, 0.8001, 0.7987], ["Lu", 0.6723, 0.1664, 0.8028], ["Lu", 0.89, 0.5791, 0.8733], ["Lu", 0.5014, 0.2522, 0.9304]]}, "structure_after_r2scan": {"lattice_angstrom": [[9.228, 5.328, 0.0], [-9.228, 5.328, 0.0], [0.0, 0.0, 45.596]], "sites_fractional": [["Si", 0.9984, 0.4985, 0.6013], ["Si", 0.1655, 0.8328, 0.6029], ["Si", 0.9936, 0.9959, 0.6014], ["Si", 0.168, 0.3366, 0.5998], ["Si", 0.3308, 0.6681, 0.6026], ["Si", 0.3349, 0.1669, 0.5999], ["Si", 0.4993, 0.4987, 0.5992], ["Si", 0.6591, 0.8346, 0.6045], ["Si", 0.4991, 0.0055, 0.6007], ["Si", 0.6674, 0.3341, 0.6003], ["Si", 0.8297, 0.6658, 0.602], ["Si", 0.832, 0.1668, 0.6005], ["C", 0.165, 0.6663, 0.5883], ["C", 0.3299, 0.9988, 0.5873], ["C", 0.1644, 0.1656, 0.588], ["C", 0.3339, 0.5032, 0.5871], ["C", 0.4961, 0.8349, 0.5883], ["C", 0.5004, 0.3331, 0.5863], ["C", 0.6651, 0.6694, 0.5883], ["C", 0.8289, 0.9979, 0.588], ["C", 0.6671, 0.1683, 0.5867], ["C", 0.8334, 0.5011, 0.5874], ["C", 0.9986, 0.8324, 0.5883], ["C", 0.9996, 0.3337, 0.5872], ["Si", 0.1667, 0.6669, 0.5464], ["Si", 0.3321, 0.999, 0.546], ["Si", 0.1658, 0.1659, 0.546], ["Si", 0.3335, 0.5013, 0.5457], ["Si", 0.4994, 0.8333, 0.5466], ["Si", 0.5003, 0.3332, 0.5454], ["Si", 0.6668, 0.668, 0.5464], ["Si", 0.8318, 0.9987, 0.5463], ["Si", 0.6668, 0.1669, 0.5457], ["Si", 0.8335, 0.5003, 0.546], ["Si", 0.9999, 0.833, 0.5464], ["Si", 0.9998, 0.3335, 0.5458], ["C", 0.1667, 0.5, 0.5321], ["C", 0.3333, 0.8333, 0.5321], ["C", 0.1667, 1.0, 0.5321], ["C", 0.3333, 0.3333, 0.5321], ["C", 0.5, 0.6667, 0.5321], ["C", 0.5, 0.1667, 0.5321], ["C", 0.6667, 0.5, 0.5321], ["C", 0.8333, 0.8333, 0.5321], ["C", 0.6667, 1.0, 0.5321], ["C", 0.8333, 0.3333, 0.5321], ["C", 0.0, 0.6667, 0.5321], ["C", 0.0, 0.1667, 0.5321], ["Si", 0.1667, 0.5, 0.4906], ["Si", 0.3333, 0.8333, 0.4906], ["Si", 0.1667, 1.0, 0.4906], ["Si", 0.3333, 0.3333, 0.4906], ["Si", 0.5, 0.6667, 0.4906], ["Si", 0.5, 0.1667, 0.4906], ["Si", 0.6667, 0.5, 0.4906], ["Si", 0.8333, 0.8333, 0.4906], ["Si", 0.6667, 1.0, 0.4906], ["Si", 0.8333, 0.3333, 0.4906], ["Si", 0.0, 0.6667, 0.4906], ["Si", 0.0, 0.1667, 0.4906], ["C", 0.1667, 0.6667, 0.4767], ["C", 0.3333, 0.0, 0.4767], ["C", 0.1667, 0.1667, 0.4767], ["C", 0.3333, 0.5, 0.4767], ["C", 0.5, 0.8333, 0.4767], ["C", 0.5, 0.3333, 0.4767], ["C", 0.6667, 0.6667, 0.4767], ["C", 0.8333, 0.0, 0.4767], ["C", 0.6667, 0.1667, 0.4767], ["C", 0.8333, 0.5, 0.4767], ["C", 0.0, 0.8333, 0.4767], ["C", 0.0, 0.3333, 0.4767], ["Si", 0.1667, 0.6667, 0.4353], ["Si", 0.3333, 0.0, 0.4353], ["Si", 0.1667, 0.1667, 0.4353], ["Si", 0.3333, 0.5, 0.4353], ["Si", 0.5, 0.8333, 0.4353], ["Si", 0.5, 0.3333, 0.4353], ["Si", 0.6667, 0.6667, 0.4353], ["Si", 0.8333, 0.0, 0.4353], ["Si", 0.6667, 0.1667, 0.4353], ["Si", 0.8333, 0.5, 0.4353], ["Si", 0.0, 0.8333, 0.4353], ["Si", 0.0, 0.3333, 0.4353], ["C", 1.0, 0.5, 0.4217], ["C", 0.1667, 0.8333, 0.4217], ["C", 0.0, 0.0, 0.4217], ["C", 0.1667, 0.3333, 0.4217], ["C", 0.3333, 0.6667, 0.4217], ["C", 0.3333, 0.1667, 0.4217], ["C", 0.5, 0.5, 0.4217], ["C", 0.6667, 0.8333, 0.4217], ["C", 0.5, 1.0, 0.4217], ["C", 0.6667, 0.3333, 0.4217], ["C", 0.8333, 0.6667, 0.4217], ["C", 0.8333, 0.1667, 0.4217], ["Si", 1.0, 0.5, 0.3801], ["Si", 0.1667, 0.8333, 0.3801], ["Si", 0.0, 0.0, 0.3801], ["Si", 0.1667, 0.3333, 0.3801], ["Si", 0.3333, 0.6667, 0.3801], ["Si", 0.3333, 0.1667, 0.3801], ["Si", 0.5, 0.5, 0.3801], ["Si", 0.6667, 0.8333, 0.3801], ["Si", 0.5, 1.0, 0.3801], ["Si", 0.6667, 0.3333, 0.3801], ["Si", 0.8333, 0.6667, 0.3801], ["Si", 0.8333, 0.1667, 0.3801], ["C", 0.1667, 0.6667, 0.3663], ["C", 0.3333, 0.0, 0.3663], ["C", 0.1667, 0.1667, 0.3663], ["C", 0.3333, 0.5, 0.3663], ["C", 0.5, 0.8333, 0.3663], ["C", 0.5, 0.3333, 0.3663], ["C", 0.6667, 0.6667, 0.3663], ["C", 0.8333, 0.0, 0.3663], ["C", 0.6667, 0.1667, 0.3663], ["C", 0.8333, 0.5, 0.3663], ["C", 0.0, 0.8333, 0.3663], ["C", 0.0, 0.3333, 0.3663], ["H", 0.1667, 0.6667, 0.3428], ["H", 0.3333, 0.0, 0.3428], ["H", 0.1667, 0.1667, 0.3428], ["H", 0.3333, 0.5, 0.3428], ["H", 0.5, 0.8333, 0.3428], ["H", 0.5, 0.3333, 0.3428], ["H", 0.6667, 0.6667, 0.3428], ["H", 0.8333, 0.0, 0.3428], ["H", 0.6667, 0.1667, 0.3428], ["H", 0.8333, 0.5, 0.3428], ["H", 0.0, 0.8333, 0.3428], ["H", 0.0, 0.3333, 0.3428], ["Si", 0.0108, 0.5101, 0.9991], ["Si", 0.1637, 0.837, 0.0006], ["Si", 0.9962, 0.9958, 0.9983], ["Si", 0.1663, 0.3309, 0.0075], ["Si", 0.3407, 0.6621, 0.0026], ["Si", 0.3379, 0.1658, 0.9978], ["Si", 0.5005, 0.4903, 0.9985], ["Si", 0.6672, 0.8368, 0.9997], ["Si", 0.4898, 0.9894, 0.0009], ["Si", 0.6687, 0.329, 0.9985], ["Si", 0.8303, 0.6648, 0.9981], ["Si", 0.8318, 0.1636, 0.9967], ["C", 0.1742, 0.6715, 0.0139], ["C", 0.3306, 0.0001, 0.0143], ["C", 0.1667, 0.1631, 0.0122], ["C", 0.3356, 0.4933, 0.0149], ["C", 0.5018, 0.8312, 0.0154], ["C", 0.5032, 0.33, 0.0133], ["C", 0.6633, 0.6647, 0.0122], ["C", 0.8348, 0.0012, 0.0129], ["C", 0.6642, 0.1606, 0.0123], ["C", 0.8363, 0.4994, 0.0121], ["C", 0.9956, 0.8313, 0.0137], ["C", 0.9994, 0.3343, 0.0124], ["Si", 0.1679, 0.6683, 0.0552], ["Si", 0.3332, 0.0006, 0.0552], ["Si", 0.1668, 0.1653, 0.0553], ["Si", 0.3346, 0.4992, 0.0564], ["Si", 0.5007, 0.8335, 0.0558], ["Si", 0.5012, 0.3327, 0.0546], ["Si", 0.6661, 0.6662, 0.0543], ["Si", 0.833, 0.9998, 0.0545], ["Si", 0.6659, 0.165, 0.0543], ["Si", 0.8338, 0.5002, 0.0542], ["Si", 0.9983, 0.8327, 0.0548], ["Si", 0.9987, 0.3332, 0.0554], ["C", 0.1667, 0.5, 0.0689], ["C", 0.3333, 0.8333, 0.0689], ["C", 0.1667, 1.0, 0.0689], ["C", 0.3333, 0.3333, 0.0689], ["C", 0.5, 0.6667, 0.0689], ["C", 0.5, 0.1667, 0.0689], ["C", 0.6667, 0.5, 0.0689], ["C", 0.8333, 0.8333, 0.0689], ["C", 0.6667, 1.0, 0.0689], ["C", 0.8333, 0.3333, 0.0689], ["C", 0.0, 0.6667, 0.0689], ["C", 0.0, 0.1667, 0.0689], ["Si", 0.1667, 0.5, 0.1104], ["Si", 0.3333, 0.8333, 0.1104], ["Si", 0.1667, 1.0, 0.1104], ["Si", 0.3333, 0.3333, 0.1104], ["Si", 0.5, 0.6667, 0.1104], ["Si", 0.5, 0.1667, 0.1104], ["Si", 0.6667, 0.5, 0.1104], ["Si", 0.8333, 0.8333, 0.1104], ["Si", 0.6667, 1.0, 0.1104], ["Si", 0.8333, 0.3333, 0.1104], ["Si", 0.0, 0.6667, 0.1104], ["Si", 0.0, 0.1667, 0.1104], ["C", 0.1667, 0.6667, 0.1243], ["C", 0.3333, 0.0, 0.1243], ["C", 0.1667, 0.1667, 0.1243], ["C", 0.3333, 0.5, 0.1243], ["C", 0.5, 0.8333, 0.1243], ["C", 0.5, 0.3333, 0.1243], ["C", 0.6667, 0.6667, 0.1243], ["C", 0.8333, 0.0, 0.1243], ["C", 0.6667, 0.1667, 0.1243], ["C", 0.8333, 0.5, 0.1243], ["C", 0.0, 0.8333, 0.1243], ["C", 0.0, 0.3333, 0.1243], ["Si", 0.1667, 0.6667, 0.1657], ["Si", 0.3333, 0.0, 0.1657], ["Si", 0.1667, 0.1667, 0.1657], ["Si", 0.3333, 0.5, 0.1657], ["Si", 0.5, 0.8333, 0.1657], ["Si", 0.5, 0.3333, 0.1657], ["Si", 0.6667, 0.6667, 0.1657], ["Si", 0.8333, 0.0, 0.1657], ["Si", 0.6667, 0.1667, 0.1657], ["Si", 0.8333, 0.5, 0.1657], ["Si", 0.0, 0.8333, 0.1657], ["Si", 0.0, 0.3333, 0.1657], ["C", 1.0, 0.5, 0.1794], ["C", 0.1667, 0.8333, 0.1794], ["C", 0.0, 0.0, 0.1794], ["C", 0.1667, 0.3333, 0.1794], ["C", 0.3333, 0.6667, 0.1794], ["C", 0.3333, 0.1667, 0.1794], ["C", 0.5, 0.5, 0.1794], ["C", 0.6667, 0.8333, 0.1794], ["C", 0.5, 1.0, 0.1794], ["C", 0.6667, 0.3333, 0.1794], ["C", 0.8333, 0.6667, 0.1794], ["C", 0.8333, 0.1667, 0.1794], ["Si", 1.0, 0.5, 0.2209], ["Si", 0.1667, 0.8333, 0.2209], ["Si", 0.0, 0.0, 0.2209], ["Si", 0.1667, 0.3333, 0.2209], ["Si", 0.3333, 0.6667, 0.2209], ["Si", 0.3333, 0.1667, 0.2209], ["Si", 0.5, 0.5, 0.2209], ["Si", 0.6667, 0.8333, 0.2209], ["Si", 0.5, 1.0, 0.2209], ["Si", 0.6667, 0.3333, 0.2209], ["Si", 0.8333, 0.6667, 0.2209], ["Si", 0.8333, 0.1667, 0.2209], ["C", 0.1667, 0.6667, 0.2347], ["C", 0.3333, 0.0, 0.2347], ["C", 0.1667, 0.1667, 0.2347], ["C", 0.3333, 0.5, 0.2347], ["C", 0.5, 0.8333, 0.2347], ["C", 0.5, 0.3333, 0.2347], ["C", 0.6667, 0.6667, 0.2347], ["C", 0.8333, 0.0, 0.2347], ["C", 0.6667, 0.1667, 0.2347], ["C", 0.8333, 0.5, 0.2347], ["C", 0.0, 0.8333, 0.2347], ["C", 0.0, 0.3333, 0.2347], ["H", 0.1667, 0.6667, 0.2582], ["H", 0.3333, 0.0, 0.2582], ["H", 0.1667, 0.1667, 0.2582], ["H", 0.3333, 0.5, 0.2582], ["H", 0.5, 0.8333, 0.2582], ["H", 0.5, 0.3333, 0.2582], ["H", 0.6667, 0.6667, 0.2582], ["H", 0.8333, 0.0, 0.2582], ["H", 0.6667, 0.1667, 0.2582], ["H", 0.8333, 0.5, 0.2582], ["H", 0.0, 0.8333, 0.2582], ["H", 0.0, 0.3333, 0.2582], ["N", 0.4235, 0.7295, 0.9104], ["Lu", 0.1353, 0.4536, 0.6713], ["N", 0.6403, 0.7833, 0.8502], ["Lu", 0.2516, 0.9476, 0.8884], ["O", 0.6321, 0.3128, 0.6954], ["N", 0.7103, 0.4776, 0.8425], ["O", 0.7698, 0.0134, 0.9001], ["Lu", 0.3281, 0.7389, 0.7634], ["N", 0.6417, 0.837, 0.6424], ["Lu", 0.9776, 0.1193, 0.9256], ["N", 0.7003, 0.2405, 0.7544], ["O", 0.8838, 0.5398, 0.7793], ["N", 0.9821, 0.2368, 0.7543], ["O", 0.5209, 0.226, 0.8118], ["Lu", 0.82, 0.0058, 0.6664], ["N", 0.4428, 0.3177, 0.76], ["O", 0.5001, 0.0281, 0.6359], ["O", 0.7512, 0.6912, 0.7682], ["Lu", 0.5523, 0.5515, 0.8577], ["Lu", 0.317, 0.145, 0.79], ["O", 0.3586, 0.6441, 0.9676], ["O", 0.1118, 0.7298, 0.9084], ["N", 0.288, 0.9242, 0.7774], ["Lu", 0.5013, 0.3353, 0.6653], ["O", 0.3833, 0.5756, 0.7624], ["O", 0.9795, 0.1332, 0.8525], ["Lu", 0.9909, 0.5151, 0.8161], ["O", 0.1785, 0.345, 0.6359], ["Lu", 0.5411, 0.6646, 0.939], ["Lu", 0.8814, 0.3702, 0.9365], ["O", 0.9965, 0.4924, 0.6379], ["O", 0.3293, 0.577, 0.6959], ["O", 0.1336, 0.657, 0.7417], ["O", 0.461, 0.0652, 0.9088], ["O", 0.9767, 0.7608, 0.7044], ["O", 0.0308, 0.3272, 0.9081], ["Lu", 0.258, 0.8531, 0.8229], ["Lu", 0.9675, 0.7885, 0.7873], ["Lu", 0.4075, 0.4567, 0.7268], ["O", 0.8457, 0.954, 0.7132], ["O", 0.3451, 0.1698, 0.9626], ["Lu", 0.2078, 0.2101, 0.8618], ["O", 0.3233, 0.8028, 0.862], ["Lu", 0.8688, 0.901, 0.8655], ["O", 0.4572, 0.9518, 0.9659], ["O", 0.9948, 0.9949, 0.9624], ["O", 0.07, 0.9753, 0.7559], ["O", 0.0126, 0.4883, 0.8619], ["Lu", 0.9824, 0.8158, 0.9329], ["Lu", 0.9632, 0.1317, 0.8012], ["O", 0.329, 0.6635, 0.6395], ["Lu", 0.9856, 0.6656, 0.6636], ["Lu", 0.7782, 0.2831, 0.6692], ["O", 0.3427, 0.1761, 0.636], ["Lu", 0.5052, 0.1914, 0.7298], ["O", 0.0186, 0.2168, 0.6848], ["O", 0.3736, 0.9606, 0.7095], ["N", 0.6633, 0.9578, 0.7795], ["O", 0.8937, 0.9035, 0.8138], ["Lu", 0.7881, 0.7395, 0.7225], ["O", 0.9543, 0.4575, 0.6945], ["O", 0.8331, 0.1704, 0.6363], ["Lu", 0.8695, 0.2462, 0.8678], ["O", 0.8281, 0.6608, 0.6378], ["Lu", 0.7476, 0.0726, 0.7383], ["O", 0.661, 0.8523, 0.9634], ["Lu", 0.2291, 0.5822, 0.8801], ["N", 0.0833, 0.0146, 0.8981], ["N", 0.7414, 0.3391, 0.8985], ["O", 0.303, 0.4617, 0.8545], ["Lu", 0.2665, 0.7466, 0.9436], ["O", 0.599, 0.5835, 0.7], ["Lu", 0.0709, 0.1409, 0.7259], ["O", 0.2238, 0.6273, 0.805], ["O", 0.4928, 0.4747, 0.9625], ["O", 0.1939, 0.2341, 0.811], ["O", 0.8857, 0.2769, 0.8164], ["O", 0.1625, 0.824, 0.6392], ["Lu", 0.6296, 0.0224, 0.9361], ["O", 0.0366, 0.736, 0.8278], ["Lu", 0.3051, 0.4671, 0.8034], ["Lu", 0.6428, 0.4451, 0.7908], ["O", 0.042, 0.5331, 0.9636], ["O", 0.2853, 0.0559, 0.8466], ["O", 0.5225, 0.5425, 0.8115], ["O", 0.8241, 0.6685, 0.9627], ["O", 0.6693, 0.0578, 0.6903], ["Lu", 0.1723, 0.8688, 0.731], ["O", 0.1533, 0.8395, 0.965], ["O", 0.6744, 0.3233, 0.9624], ["O", 0.6677, 0.3364, 0.6364], ["O", 0.643, 0.1013, 0.8504], ["N", 0.3044, 0.2521, 0.6987], ["Lu", 0.5009, 0.6386, 0.6634], ["O", 0.9852, 0.9947, 0.6379], ["N", 0.8352, 0.1687, 0.959], ["O", 0.8076, 0.7129, 0.897], ["Lu", 0.1675, 0.1688, 0.659], ["Lu", 0.932, 0.4253, 0.743], ["Lu", 0.4551, 0.9055, 0.6709], ["O", 0.4356, 0.326, 0.8863], ["Lu", 0.5634, 0.2504, 0.8601], ["O", 0.496, 0.4876, 0.6354], ["Lu", 0.5517, 0.8909, 0.873], ["Lu", 0.6641, 0.7815, 0.8014], ["Lu", 0.662, 0.1424, 0.7998], ["Lu", 0.8606, 0.5561, 0.8781], ["Lu", 0.5041, 0.2744, 0.9297]]}, "definitions": "The barrier for holes is the channel's valence edge less the insulator's, and that for electrons is the insulator's conduction edge less the channel's. By our own rule, the glass's valence edge passes over one filled level for every 20 anions, which in oxides usually puts it 0.2 to 0.7 eV under the highest, and with nitrogen can put it further. Its conduction edge passes over up to as many empty levels that are spread over fewer than ten atoms.", "run_times": ["r²SCAN and HSE06 on the channel's crystal (8 atoms): 8 s on 16 vCPUs (Intel Xeon).", "melt, quench and vibrations of the glass with PET-MAD, 6 runs (104 atoms): 1,142 to 2,724 s each on 4 vCPUs (AMD EPYC, Intel Xeon).", "r²SCAN relaxation of the glass in the DFT code, 6 runs (104 atoms): 261 to 567 s each on 16 vCPUs (AMD EPYC, Intel Xeon).", "levels of the glass in the DFT code, once with HSE06 and twice with dielectric-dependent PBE0, 6 runs (104 atoms): 663 to 1,160 s each on 16 vCPUs (AMD EPYC, Intel Xeon).", "melt and quench of the insulator on the channel with PET-MAD, 10 runs (276 atoms): 730 to 1,706 s each on 16 vCPUs (AMD EPYC, Intel Xeon).", "r²SCAN relaxation of the stack in the DFT code, 10 runs (372 atoms): 313 to 603 s each on 16 vCPUs (AMD EPYC, Intel Xeon)."]}